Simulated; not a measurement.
{"formula": "In2TeSe4", "space_group": "I4/m", "property": "point defect", "of": {"defect": "Se on In's site"}, "method": {"name": "r²SCAN+rVV10 supercell at one k-point, searched from several starting structures in PBEsol, corrected for its size, and set against HSE06's band edges", "program": "VASP 6.6.1, with our DFT code for the band edges and the permittivity, and pydefect 0.10.1 for the correction", "known_error": "This sort of defect wasn't checked systematically, but donors' levels deeper than 0.1 eV were 0.4 eV from measured ones on average, and anion vacancies' 0.6 eV; formation energies were 0.5 eV off for Schottky and Frenkel pairs, nearly all in halides, and a like calculation of neutral oxygen vacancies was 0.8 eV off."}, "notes": ["Charges from +3 to −1 were calculated, in a supercell of 56 atoms whose images lie 12.8 Å apart. There, at one mean-value k-point, away from Γ, VASP relaxed 17 defect structures with PBEsol, and then, with r²SCAN+rVV10, the best at each charge that the defect held. A relaxation stops, often at its first step in the second functional, once it is predicted to gain under 4 meV more in the first or 8 meV in the second, and that gain is counted. One that runs out of steps may have up to 50 meV left. The size correction (after Kumagai and Oba) uses a static permittivity of 10 to 23 by axis.", "The remaining notes are on the crystal's structure and ground state.", "The gap in r²SCAN+rVV10 is typically 20 to 30% too narrow, by our tests."], "caution": "Some of these results are doubtful; see the notes after them.", "values": {"host_band_gap_eV": 2.05, "stable_charges": null, "transition_levels": [{"charges": "+1/0", "above_valence_band_eV": 0.71, "below_conduction_band_eV": 1.34}, {"charges": "0/-1", "above_valence_band_eV": 0.8, "below_conduction_band_eV": 1.26}], "formation_energy_with_fermi_level_at_valence_band_top_eV": {"+1": 0.78, "0": 1.49, "-1": 2.29}, "formation_energy_with_fermi_level_in_mid_gap_eV": 1.26, "growth_for_these_energies": {"favours_the_defect": "most", "chemical_potentials_from_elements_at_0_K_eV": {"Se": 0.0, "In": -1.69}, "in_equilibrium_with": ["elemental Se", "solid TeSe₂ from the Materials Project"]}, "opposite_growth": {"chemical_potentials_from_elements_at_0_K_eV": {"Se": -0.04, "In": -1.62}, "in_equilibrium_with": ["solid Te₂Se from our own calculations", "solid In₂Se₃ (structure by analogy)"], "adds_to_formation_energy_eV": 0.11}, "unpaired_electrons": {"+1": 0, "0": 1, "-1": 0}, "capture_of_a_carrier": {"charge_before": 0, "captures": "electron", "zero_phonon_line_eV": 1.26, "relaxation_energy_eV": 0.34, "mean_phonon_energy_meV": 13, "huang_rhys_factor": null, "classical_barrier_to_nonradiative_capture_eV": null, "emission_peak_if_radiative_eV": 0.91, "emission_width_at_300_K_eV": 0.32}}, "structure": {"cell": {"a": 7.566, "c": 6.965}, "sites": [["In", "4d", 0, 0.5, 0.25], ["Te", "2a", 0, 0, 0], ["Se", "8h", 0.1891, 0.3236, 0]], "relaxed_in": "r²SCAN+rVV10", "starting_structure": "a calculated one from the Alexandria database"}, "ground_state": {"method": "r²SCAN+rVV10", "program": "our DFT code", "energy_above_hull_meV_per_atom": 0, "magnetic_order": "none"}, "notes_on_the_results": {"notes": ["Aligned by the mean electrostatic potential, HSE06's valence-band top lies 0.28 eV below r²SCAN+rVV10's, and its conduction-band bottom 0.16 eV above r²SCAN+rVV10's, whose gap is 1.61 eV with the supercell's settings. These values leave out spin–orbit coupling, which hardly changes the ground state's gap. Unless it is said below, a deep level stays put while those edges move, so its depth changes by that edge's shift.", "At a charge of +1, it has 4 Se at 2.42 to 2.69 Å, where In had 4 Se at 2.62 Å, and lies 0.3 Å off the site. At a charge of 0, with one unpaired electron and 76% of the atoms' spin on two Se and one Te, it has 3 Se at 2.42 to 2.68 Å, where In had 4 Se at 2.62 Å (of which 1 Se is now 3.27 Å away), and lies 0.7 Å off the site. At a charge of −1, it has 3 Se at 2.45 to 2.70 Å, where In had 4 Se at 2.62 Å (of which 1 Se is now 3.68 Å away), and lies 1.0 Å off the site.", "At a charge of +3 it or the atoms near it can rearrange, but the best such structure that was found seems to miss being stable by 0.05 eV (which isn't settled) where it comes nearest: it has 3 Se at 2.42 to 2.49 Å, where In had 4 Se at 2.62 Å (of which 1 Se is now 3.14 Å away), and lies 0.4 Å off the site.", "At a charge of 0 the defect can capture an electron from the conduction-band bottom, which frees 1.26 eV. The atoms then move, by 8.1 amu^½ Å in mass-weighted distance, and give 0.34 eV to phonons, so the emission peaks at 0.91 eV. Of that relaxation, 0.08 eV is the correction for the cell's size, mostly for the ions' polarisation beyond it. The motion and its forces are only those within the cell. By the forces that set off that motion, the phonons' mean energy is 13 meV. That makes the band 0.16 eV wide at half its height in the cold, and 0.32 eV at 300 K. The classical barrier to capture and the Huang–Rhys factor are too sensitive to the small forces that were left on the initial structure to be given. Any error in HSE06's gap passes into these energies. Stiff modes rule the phonons' mean energy, so a Huang–Rhys factor made from it would be a lower bound. In our tests in GaN, this method's emission peaks were 0.15 to 0.9 eV too low.", "This method gives each carrier all of its band edge's move from r²SCAN to HSE06, or none of it, though a carrier may really take a part. Carriers that several atoms near the defect share are given none, which may leave the calculated state too low at a charge of 0. Carriers in a wide orbital are given all of it, which raises the calculated state by 0.6 eV at a charge of +3, and may be too much. So the energy at a charge of +3 turns on that, and isn't settled. That leaves the list of stable charges unsettled.", "These further numbers aren't settled. A state at a charge of +2 isn't counted, since a carrier is too loosely held for this method to be trusted on its energy. If it is counted, then by r²SCAN+rVV10's own states, at +3, +2, +1, 0 and −1, (+2/+1) lies 0.03 eV above the valence-band top. A carrier in a wide orbital is counted from its band edge there, and moves with it from r²SCAN to HSE06. The energy of so spread a hole depends on the cell. At its one k-point, the perfect crystal's highest filled level lies 0.00 eV below the valence-band top.", "These numbers aren't settled, and are only for information. The charges that came out stable are +1, 0 and −1. With the Fermi level at the valence-band top, the formation energy came out at 0.83 eV at a charge of +3.", "The charge 0 is stable by only 0.04 eV, which is within this method's error, so it may not be stable at all. Only the nearest neighbours are listed, so longer bonds may be left out."]}, "run_times": {"this_property": ["Our DFT code, r²SCAN single point, 2 runs (7 atoms): 5 s (45 k-points) and 33 s (192 k-points) on 4 vCPUs (Intel Xeon Platinum 8488C).", "Our DFT code, r²SCAN single point with band energies, 5 runs (7 atoms): from 5 s (45 k-points, bands at 43 k-points) to 15 s (45 k-points, bands at 57 k-points) on 4 vCPUs, summing to 53 s.", "Our DFT code, HSE06 single point with band energies (7 atoms, 45 k-points, bands at 7 k-points): 72 s on 16 vCPUs (Intel Xeon).", "Our DFT code, r²SCAN DFPT Γ-point phonons, permittivity and Born charges with their ground state (7 atoms, 72 k-points, 6×6×6 k-mesh for the density and further k-points of its own for the field's response): 3.3 min on 4 vCPUs (Intel Xeon Platinum 8375C).", "pydefect, finite-size charge corrections, 25 runs: 1 to 4 s each on 4 vCPUs (AMD EPYC), summing to 64 s.", "Its runs, timed or not, include those on the perfect crystal, and any on an element, but not those behind its hull of competing phases."]}}